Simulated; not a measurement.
{"formula": "Ta5Nb2Mn", "space_group": "Pbam", "property": "magnetic ground state among collinear orders", "method": {"name": "r²SCAN", "program": "dft", "known_error": "On metals of V to Ni other than oxides and halides in our tests, it told rightly whether a magnet has a net moment or is an antiferromagnet in 82 of 96, made strong magnets' net moments 14% too large on average, and gave moments to 13 of 22 that have no magnetic order. Its competing phases and elements may have used any of our builds. Put on one zero, their energies agreed within 0.13 meV per atom in nine of ten, but about one magnetic run in fifty ended in another state."}, "notes": ["The moments are spins alone, and a site's is that within a sphere whose radius is about 0.4 of its atom's shortest bond.", "A label such as Ta1 counts that element's sites, in the structure's order.", "The values with spin–orbit coupling rest on a further run, with no atom moved and the spins started along c. All the others leave it out.", "Plain r²SCAN's moments in the antiferromagnetic metals that we tested were about right where the measured ones are large, but 1 to 2 μB too high where those are about 2 μB or less. Plain r²SCAN also gives moments, small or large, to many metals that have no magnetic order."], "caution": "Some of these results are doubtful; see the notes after them.", "values": {"magnetic_order": "antiferromagnetic", "kind_of_order_is_decided_in_this_method": true, "net_moment_μB_per_formula_unit": 0.0, "site_moments_μB": {"Ta1": [0.04, -0.04], "Ta3": [0.22, -0.22], "Nb": [0.24, -0.24], "Mn": [3.1, -3.1]}, "with_spin_orbit": {"sizes_of_spin_moments_μB": {"Ta": {"from": 0.01, "to": 0.23}, "Nb": 0.24, "Mn": 3.11}}, "without_it_on_the_same_k_points": {"sizes_of_spin_moments_μB": {"Ta": {"from": 0.01, "to": 0.24}, "Nb": 0.24, "Mn": 3.11}}, "list_of_orders": [{"order": "the ground state's order (spins opposed in none of the Mn–Mn pairs at 3.30 Å, all at 6.50 Å and 3/4 at 7.29 Å)", "energy_meV_per_magnetic_atom": -12.9}, {"order": "spins opposed in none of the Mn–Mn pairs at 3.30 Å, none at 6.50 Å and half at 7.29 Å", "energy_meV_per_magnetic_atom": -0.6}, {"order": "parallel spins", "energy_meV_per_magnetic_atom": 0}, {"order": "spins opposed in all of the Mn–Mn pairs at 3.30 Å, none at 6.50 Å and all at 7.29 Å", "energy_meV_per_magnetic_atom": 109}]}, "structure": {"cell": {"a": 6.502, "b": 13.031, "c": 3.304}, "sites": [["Ta", "2a", 0, 0, 0], ["Ta", "4g", 0.0058, 0.2508, 0], ["Ta", "4h", 0.2447, 0.6235, 0.5], ["Nb", "4h", 0.2531, 0.3758, 0.5], ["Mn", "2c", 0, 0.5, 0]], "relaxed_in": "r²SCAN", "starting_structure": "a calculated one from the Alexandria database"}, "ground_state": {"method": "r²SCAN", "program": "dft", "energy_above_hull_meV_per_atom": 69}, "notes_on_the_results": {"notes": ["By their coarse meshes of k-points, the list's energies can be several meV off.", "Spins are parallel out to 3.30 Å, and opposed in all of the Mn–Mn pairs at 6.50 Å and in none at 6.61 Å. The spins form (100) layers 3.3 Å apart, two up and two down.", "This is the lowest state found from 19 collinear starts. The list's distances and energies, per Mn, are from rougher runs with fewer k-points, on one structure close to the final one. With the two compared states relaxed and with the full k-points, this state lies 11.3 meV per Mn below parallel spins. The list leaves out further states, from +111 up.", "In its magnetic order, a distortion shifts atoms by up to 0.02 Å, which is averaged out in the structure that is given."]}}